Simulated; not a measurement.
{"formula": "RuSe2Br6", "space_group": "C2/m", "property": "refractive index and optical absorption", "method": {"name": "r²SCAN+rVV10 by independent particles, moved to HSE06's gap, without excitons, local fields, phonons or spin–orbit coupling", "program": "dft", "known_error": "In our tests on 54 crystals with direct gaps over 1.2 eV, it missed the refractive index measured below the gap by 3% on average, while Abbe numbers were about a quarter too high, and absorption near the edge was often only half the measured."}, "notes": ["Local fields would lower the index and the absorption most for light polarised perpendicular to its chains.", "The onsets share the error of HSE06's gap. In our tests on 13 compounds of Ru, Rh or Os without moments, to which it gave under 2.3 eV, HSE06's gap was always wider than the measured one, by 0.35 eV on average.", "Coordinates of k are in the reciprocal axes of the conventional cell.", "The remaining notes are on the crystal's structure and ground state.", "The gap of a halide in r²SCAN+rVV10 is typically 25 to 35% too narrow, by our tests."], "values": {"refractive_index_at_long_wavelengths": 2.47, "electronic_permittivity": 6.1, "refractive_index_at_589_nm": 2.82, "refractive_index_at_589_nm_by_polarisation": {"at 6° from c": 2.44, "along b": 2.85, "nearly perpendicular to the bc plane": 3.13}, "birefringence_at_long_wavelengths": 0.444, "birefringence_at_589_nm": 0.691, "abbe_number": null, "onset_of_direct_absorption_at_1_per_μm_eV": 2.28, "onset_above_band_gap_eV": 0.35, "onset_of_direct_absorption_at_10_per_μm_eV": 2.61, "direct_absorption_at_589_nm_per_μm": 0, "efficiency_of_an_ideal_solar_cell_0.5_μm_thick_by_direct_absorption_percent": 13.7}, "structure": {"cell": {"a": 10.282, "b": 12.911, "c": 3.863, "beta": 95.01}, "sites": [["Ru", "2a", 0, 0, 0], ["Se", "4i", 0.2306, 0, 0.9485], ["Br", "4h", 0, 0.1307, 0.5], ["Br", "8j", 0.1644, 0.3588, 0.755]], "relaxed_in": "r²SCAN+rVV10", "starting_structure": "a calculated one from the Alexandria database"}, "ground_state": {"method": "r²SCAN+rVV10", "program": "dft", "energy_above_hull_meV_per_atom": 47, "magnetic_order": "none"}, "notes_on_the_results": {"notes": ["Every transition is moved up by 0.84 eV, which makes the least direct gap 2.28 eV, as in HSE06. The band gap in HSE06 is 1.93 eV, and without phonons nothing is absorbed between the two.", "The transition across r²SCAN+rVV10's least direct gap, at a point near k = (0, 0.39, 0.5), is weak: its Kane energy 2|p|²/m is 0.18 eV, as a mean over polarisations. The first transition at that point whose mean Kane energy is 1 eV or more lies 2.13 eV higher.", "The polarisations' onsets lie close together: their spread, from where one reaches 1 per μm to where all do, is 0.07 eV.", "Up to 9 eV, the mean ε₂, smoothed by 0.1 eV, has peaks of 5.4 at 3.5 eV and 7.6 at 4.6 eV.", "The mean index rises by 0.3480 from 656 to 486 nm, for an Abbe number of 5.2, which doesn't count, since the crystal absorbs at or near those wavelengths.", "Sunlight (AM1.5G) offers 16.2 mA/cm² above the band gap of 1.93 eV, of which a film 500 nm thick on a mirror, with no reflection at its front, absorbs 9.2 by direct transitions. With only the radiative loss of a perfect absorber with that gap, a film's efficiency would be 13.7%. With so indirect a gap a real film also absorbs with a phonon's help, as silicon does, and could be far more efficient.", "The remaining notes are on the crystal's structure and ground state.", "The crystal's relaxation began in space group P-1 with 9 atoms in the primitive cell, and ended within 0.03 Å of the higher symmetry of space group C2/m."]}, "run_times": {"this_property": ["HSE06 single point with band energies (9 atoms, 63 k-points, bands at 10 k-points): 29 s on 16 vCPUs (Intel Xeon).", "r²SCAN+rVV10 single point with independent-particle optics, 2 runs (9 atoms, 72 k-points): 46 s (1 k-point for the optics, 20 empty bands) and 11 min (51 empty bands, k·p interpolation between the k-points) on 4 vCPUs (Intel Xeon).", "Together these used 56 vCPU-minutes."]}}